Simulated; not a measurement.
{"formula": "HgMo6S8", "space_group": "R-3", "property": "orbital make-up of the electronic states", "method": {"name": "r²SCAN, with Löwdin's projections of the states", "program": "our DFT code", "known_error": "In our tests on 61 crystals, our DFT code and VASP agreed within 0.05 eV on a centre and 1 point on a share nine times in ten, but another choice of orbitals often changes a share by 10 to 60% of itself, and typically moves a centre by 0.1 eV, or by 0.3 for an early metal's d and 0.7 for a metal's p."}, "notes": ["Our DFT code projects the states on free atoms' orbitals, made orthogonal by Löwdin's method, and our own script averages over energy, so counts and shares are approximate.", "A shell's centre is the mean energy of the middle 80% of its filled states, over all its element's atoms, and its marks are the means around their 10% and 90% points. Its count includes its share of the bonds, so a formally empty shell has one too.", "Energies are from the Fermi level, and states are counted down to −17 eV. A shell may have gaps between its marks, so its centre is a mean and needn't be a level. Weight in a distant band can pull a mark far out, and the centre too.", "Densities of states are of both spins, and are converged to about 5%, except beside narrow peaks and in dips. Those at the Fermi level are averaged over about 0.1 eV, so beside a steep edge they take in its tail.", "The rest of the states lies in shells that aren't named, such as most elements' outer s, or in no orbital, as between the atoms. Most metals' empty p shells aren't projected on, so their neighbours' counts and shares take in part of that weight.", "These states are calculated without spin–orbit coupling, which would split Hg 5d."], "structure": {"cell": {"a": 9.528, "c": 10.709}, "sites": [["Hg", "3a", 0, 0, 0], ["Mo", "18f", 0.013, 0.171, 0.395], ["S", "6c", 0, 0, 0.2246], ["S", "18f", 0.0228, 0.3856, 0.2551]], "relaxed_in": "r²SCAN", "starting_structure": "a calculated one from the Materials Cloud three-dimensional crystals database, as copied in the data set Massive Atomic Diversity"}, "values": {"filled_shells": {"Hg 5d": {"electrons_per_atom": 9.9, "centre_eV": -7.48, "lower_mark_eV": -8.3, "upper_mark_eV": -6.3}, "Mo 4d": {"electrons_per_atom": 5.2, "centre_eV": -2.78, "lower_mark_eV": -7.3, "upper_mark_eV": -0.4}, "S 3p": {"electrons_per_atom": 4.5, "centre_eV": -4.03, "lower_mark_eV": -6.1, "upper_mark_eV": -1.6}}, "states_at_the_fermi_level_per_eV_per_atom": 0.55, "mean_states_per_eV_per_atom_in_ranges_from_the_fermi_level": {"−1.5 to 0 eV": 0.64, "−0.3 to 0 eV": 0.77, "0 to 0.3 eV": 0.43, "0 to 1.5 eV": 0.18}, "shares_at_the_fermi_level_percent": {"Mo 4d": 68, "S 3p": 27, "the rest": 4}, "states_at_the_fermi_level_per_eV_per_atom_of_its_element": {"Hg 5d": 0.019, "Mo 4d": 0.93, "S 3p": 0.28}}, "ground_state": {"method": "r²SCAN", "program": "our DFT code", "energy_above_hull_meV_per_atom": 37, "magnetic_order": "none"}, "notes_on_the_results": {"notes": ["Within 1.5 eV of the Fermi level the density of states, per eV and atom and averaged over about 0.1 eV, is highest (0.96) at −0.30 eV. It stays above half of that from −0.53 to +0.13 eV. Unaveraged, it is under 0.002, as in a gap or a very light band, from about +0.38 to +0.63 eV."]}, "run_times": {"this_property": ["Our DFT code, r²SCAN single point with density of states (15 atoms, 6×6×6 k-mesh, 10×10×10 k-mesh for the density of states): 43 s on 16 vCPUs (AMD EPYC)."]}}